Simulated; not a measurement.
{"formula": "Ag2InAlSe4", "space_group": "I-4", "property": "effective masses", "method": {"name": "r²SCAN+rVV10 without spin–orbit coupling or phonons, as the bare bands' conductivity masses, averaged over each edge's carriers at 300 K", "program": "The DFT code and BoltzTraP2 26.3.1", "known_error": "In our tests against HSE06 with spin–orbit coupling, r²SCAN's mean masses were 8% off for the electrons of 12 semiconductors and 13% off for the holes of nine, which were mostly too light."}, "notes": ["A carrier's mass is the harmonic mean over directions.", "The distance to the next band is the least at one k-point, among the states within 0.1 eV of the edge.", "Spin–orbit coupling on its heavy atoms can change the masses markedly.", "The remaining notes are on the crystal's structure and ground state.", "r²SCAN+rVV10 puts Cu's and Ag's filled d levels too high, so such a compound's gap is typically 0.6 to 1.1 eV too narrow, and can close."], "structure": {"cell": {"a": 6.049, "c": 11.323}, "sites": [["Ag", "2a", 0, 0, 0], ["Ag", "2c", 0, 0.5, 0.25], ["In", "2b", 0, 0, 0.5], ["Al", "2d", 0, 0.5, 0.75], ["Se", "8g", 0.2292, 0.2652, 0.632]], "relaxed_in": "r²SCAN+rVV10", "starting_structure": "a calculated one from the Materials Project"}, "values": {"electron_mass_mₑ": 0.13, "electron_masses_by_direction_mₑ": {"in the ab plane": 0.14, "along c": 0.13}, "electron_density_of_states_mass_mₑ": 0.13, "effective_density_of_conduction_states_at_300_K_per_cm3": 1.1e+18, "conduction_bottom_at": "Γ", "distance_to_the_next_conduction_band_eV": 1.77, "hole_mass_mₑ": 1.0, "hole_masses_by_direction_mₑ": {"in the ab plane": 1.2, "along c": 0.77}, "hole_density_of_states_mass_mₑ": 1.5, "effective_density_of_valence_states_at_300_K_per_cm3": 4.5e+19, "valence_top_at": "Γ", "distance_to_the_next_valence_band_eV": 0.11}, "ground_state": {"method": "r²SCAN+rVV10", "program": "dft", "energy_above_hull_meV_per_atom": 1, "magnetic_order": "none"}, "run_times": {"this_property": ["r²SCAN+rVV10 single point with band energies (8 atoms, 4×4×4 k-mesh, bands at 39 k-points): 19 s on 4 vCPUs (AMD EPYC).", "r²SCAN+rVV10 single point with band energies, 5 runs (8 atoms, 4×4×4 k-mesh): from 15 s (bands at 226 k-points) to 40 s (bands at 320 k-points) on 16 vCPUs, summing to 2.4 min.", "BoltzTraP2, band interpolation and Boltzmann transport (8 atoms, 4 bands, 740 irreducible k-points): 25 s on 4 vCPUs (AMD EPYC).", "Together these used 41 vCPU-minutes."]}}